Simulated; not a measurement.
{"material": "Ag₃Sb on diamond(111)", "family": "contacts to diamond", "design": {"semiconductor": "diamond", "face": "(111)", "contact": "Ag3Sb", "termination": null}, "name": "Ag₃Sb on diamond(111)", "semiconductor": "diamond", "semiconductor_face": "(111)", "contact": "Ag3Sb", "contact_structure": "relaxed from COD 1510041", "contact_space_group": "Pmmn", "spin": "none, so any magnetic order is left out", "terminating_element": null, "segregated_element": null, "method": "Periodic cells of alternating semiconductor and contact, each with two interfaces and its own orientation of the contact, which takes the strain. The learned potential PET-MAD chose each cell's endings and arrangement. Our DFT code then relaxed all but the semiconductor's middle in r²SCAN (PAW, 480 eV). A barrier joins r²SCAN's Fermi level to the bulk's HSE06 band edges through the electrostatic potential in that middle, with spin–orbit coupling in the valence edge. It and the interface energy are means of the cell's two interfaces. The interface energy is against the bulk semiconductor and the strained contact, whose strain energy is the learned potential's, at the chemical potentials given, which are in the middle of any range that is left free, and against the pure element for any added atoms. That with no reservoir has each cell at the potentials that favour it least, of those that the two crystals allow. A relaxation has settled once its forces are under 0.12 eV/Å and the next step promises under 0.03 eV, or once they are under 0.35 eV/Å and two steps have gained under 0.03 eV.", "check_against_measurements": {"summary": "This method failed its comparison with measurements on such contacts. Against published hole barriers of 38 contacts on bare or terminated diamond, it was 0.62 eV off (root mean square), and 0.31 eV too high on average. The difference between two contacts or terminations was 0.66 eV off, which ties with the 0.67 eV of predicting none. Compounds and interface energies are unchecked. That comparison came before terminated faces were made to keep their order, and a rerun of most of those cases was no better. The calculated gap is 5.30 eV, against a measured 5.47 (as quoted by Baumann and Nemanich, Journal of Applied Physics 83, 2072, 1998). So these values are this method's, and aren't known to be a real contact's.", "properties": {}}, "notes": ["every interface is clean and at 0 K; the search lets the outer 3 to 4 Å of each crystal mix, which for a reactive metal can take up most or all of the contact, as that may be only 11 Å thick", "the search is short and can miss the lowest arrangement, and the barriers have no image lowering or band bending", "the k-mesh is shifted to leave out the zone's centre, so states at a band's very edge aren't sampled; a negative barrier means that the Fermi level lies in the band, and its size is rough", "VASP supplied the band edges' small steps from the k-mesh to the true extrema, and the spin–orbit shift"], "electron_barrier_eV": 4.25, "hole_barrier_eV": 1.05, "hse06_band_gap_eV": 5.3, "interface_energy_J_per_m2": 4.0, "interface_energy_with_no_reservoir_J_per_m2": 4.01, "values_are": "means over the cells", "cells_without_a_result": 0, "barrier_standard_error_eV": 0.1, "barrier_standard_error_is": "from the 0.14 eV by which such a contact's cells usually scatter", "chemical_potentials_against_the_elements_eV": {"C": 0.0, "Ag": 0.04, "Sb": 0.04}, "cells": [{"contact_face": "(111)", "contact_strains_percent": [5.1, -6.9], "area_angstrom2": 49.4, "formula": "C180Ag21Sb8", "electron_barrier_eV": 4.21, "hole_barrier_eV": 1.08, "interface_energy_J_per_m2": 4.02, "k_mesh": [4, 4, 1], "largest_force_eV_per_angstrom": 0.279, "relaxation_settled": true, "thickest_mixed_layer_angstrom": 0.0, "contact_atoms": 29, "contact_atoms_over_3.6_angstrom_from_the_semiconductors": 19, "structure_from_the_learned_potential": {"lattice_angstrom": [[7.553, 0.0, 0.0], [-3.777, 6.541, 0.0], [-1.664, 2.005, 33.343]], "species": ["Sb", "Ag", "Ag", "Ag", "Ag", "Ag", "Ag", "Sb", "Sb", "C", "C", "C", "C", "C", "C", "C", "C", "C", "C", "C", "C", "C", "C", "C", "C", "C", "C", "C", "C", "C", "C", "C", "C", "C", "C", "C", "C", "C", "C", "C", "C", "C", "C", "C", "C", "C", "C", "C", "C", "C", "C", "C", "C", "C", "C", "C", "C", "C", "C", "C", "C", "C", "C", "C", "C", "C", "C", "C", "C", "C", "C", "C", "C", "C", "C", "C", "C", "C", "C", "C", "C", "C", "C", "C", "C", "C", "C", "C", "C", "C", "C", "C", "C", "C", "C", "C", "C", "C", "C", "C", "C", "C", "C", "C", "C", "C", "C", "C", "C", "C", "C", "C", "C", "C", "C", "C", "C", "C", "C", "C", "C", "C", "C", "C", "C", "C", "C", "C", "C", "C", "C", "C", "C", "C", "C", "C", "C", "C", "C", "C", "C", "C", "C", "C", "C", "C", "C", "C", "C", "C", "C", "C", "C", "C", "C", "C", "C", "C", "C", "C", "C", "C", "C", "C", "C", "C", "C", "C", "C", "C", "C", "C", "C", "C", "C", "C", "C", "C", "C", "C", "C", "C", "C", "C", "C", "C", "C", "C", "C", "Sb", "Sb", "Ag", "Ag", "Ag", "Ag", "Ag", "Ag", "Ag", "Sb", "Ag", "Ag", "Sb", "Ag", "Ag", "Ag", "Ag", "Sb", "Ag", "Ag"], "cartesian_positions_angstrom": [[2.5, 1.202, -15.259], [0.052, 4.802, -14.806], [-0.494, 1.905, -14.941], [-3.148, 5.768, -14.382], [3.934, 2.216, -12.893], [2.316, 4.511, -12.888], [1.246, 1.956, -12.811], [6.265, 0.744, -12.332], [-1.245, 5.078, -12.319], [2.514, 4.362, -10.601], [3.784, 2.192, -10.592], [1.26, 2.179, -10.592], [-2.476, 4.38, -10.492], [-1.259, 6.495, -10.488], [7.522, 0.021, -10.476], [5.06, 0.017, -10.468], [-0.037, 4.379, -10.483], [6.295, 2.144, -10.47], [2.518, 2.912, -10.135], [3.766, 5.09, -10.116], [1.268, 5.087, -10.098], [3.78, 0.74, -10.106], [5.039, 2.9, -10.094], [1.252, 0.733, -10.094], [0.002, 2.896, -10.099], [6.293, 0.726, -9.903], [-1.258, 5.084, -9.897], [2.523, 2.91, -8.511], [1.264, 5.089, -8.473], [3.777, 0.729, -8.474], [3.779, 5.087, -8.478], [5.036, 2.908, -8.475], [1.261, 0.727, -8.476], [0.002, 2.903, -8.475], [-1.256, 5.089, -8.405], [6.295, 0.725, -8.408], [3.775, 3.633, -7.982], [2.519, 1.461, -7.984], [1.264, 3.63, -7.985], [0.009, 5.818, -7.95], [2.523, 5.806, -7.952], [0.008, 1.454, -7.949], [5.03, 1.459, -7.951], [-1.257, 3.627, -7.951], [-2.522, 5.818, -7.952], [2.517, 1.453, -6.424], [3.78, 3.631, -6.422], [1.263, 3.636, -6.425], [0.013, 5.816, -6.41], [-1.258, 3.625, -6.412], [0.011, 1.454, -6.409], [5.031, 1.458, -6.411], [2.518, 5.804, -6.412], [-2.524, 5.822, -6.412], [1.264, 2.185, -5.906], [3.774, 2.179, -5.903], [2.523, 4.355, -5.905], [2.523, -0.001, -5.907], [5.041, 0.002, -5.899], [5.037, 4.362, -5.907], [0.002, 4.358, -5.903], [-1.254, 2.177, -5.9], [7.55, -0.002, -5.896], [1.264, 2.182, -4.364], [3.776, 2.179, -4.36], [2.519, 4.358, -4.362], [2.518, 0.003, -4.365], [5.036, 0.001, -4.362], [-1.259, 2.179, -4.362], [-2.517, 4.36, -4.365], [7.554, -0.002, -4.357], [0.003, 4.36, -4.361], [5.036, 2.908, -3.852], [3.779, 5.084, -3.851], [6.295, 0.726, -3.849], [0.002, 2.905, -3.852], [-1.258, 5.089, -3.855], [1.26, 0.727, -3.851], [2.52, 2.907, -3.849], [1.262, 5.088, -3.851], [3.777, 0.725, -3.851], [5.036, 2.907, -2.313], [3.777, 5.088, -2.313], [6.294, 0.727, -2.313], [0.0, 2.907, -2.313], [-1.259, 5.088, -2.313], [1.259, 0.727, -2.313], [2.518, 2.907, -2.313], [1.259, 5.088, -2.313], [3.777, 0.727, -2.313], [-1.259, 3.634, -1.799], [-2.518, 5.814, -1.799], [0.0, 1.454, -1.799], [1.259, 3.634, -1.799], [0.0, 5.814, -1.799], [2.518, 1.454, -1.799], [3.777, 3.634, -1.799], [2.518, 5.814, -1.799], [5.036, 1.454, -1.799], [-1.259, 3.634, -0.257], [-2.518, 5.814, -0.257], [0.0, 1.454, -0.257], [1.259, 3.634, -0.257], [0.0, 5.814, -0.257], [2.518, 1.454, -0.257], [3.777, 3.634, -0.257], [2.518, 5.814, -0.257], [5.036, 1.454, -0.257], [0.0, 4.361, 0.257], [-1.259, 6.541, 0.257], [1.259, 2.18, 0.257], [2.518, 4.361, 0.257], [1.259, 6.541, 0.257], [3.777, 2.18, 0.257], [5.036, 4.361, 0.257], [0.0, 0.0, 0.257], [-1.259, 2.18, 0.257], [0.0, 4.361, 1.799], [-1.259, 6.541, 1.799], [1.259, 2.18, 1.799], [2.518, 4.361, 1.799], [1.259, 6.541, 1.799], [3.777, 2.18, 1.799], [5.036, 4.361, 1.799], [0.0, 0.0, 1.799], [-1.259, 2.18, 1.799], [1.259, 5.088, 2.313], [3.777, 0.727, 2.313], [2.518, 2.907, 2.313], [3.777, 5.088, 2.313], [6.294, 0.727, 2.313], [5.036, 2.907, 2.313], [-1.259, 5.088, 2.313], [1.259, 0.727, 2.313], [0.0, 2.907, 2.313], [1.259, 5.076, 3.856], [3.772, 0.727, 3.857], [2.514, 2.909, 3.855], [3.779, 5.084, 3.847], [6.294, 0.726, 3.856], [5.04, 2.904, 3.846], [-1.264, 5.089, 3.846], [1.262, 0.729, 3.855], [-0.001, 2.902, 3.853], [3.776, 3.626, 4.357], [-1.252, 3.632, 4.36], [5.034, 1.46, 4.368], [-0.006, 5.807, 4.36], [2.524, 5.807, 4.362], [-2.52, 5.822, 4.366], [0.001, 1.451, 4.376], [2.516, 1.459, 4.375], [1.255, 3.624, 4.381], [3.772, 3.618, 5.897], [5.037, 1.459, 5.909], [-1.259, 3.625, 5.902], [-0.013, 5.805, 5.9], [2.516, 5.806, 5.903], [-2.528, 5.822, 5.906], [2.509, 1.446, 5.937], [0.002, 1.447, 5.936], [1.258, 3.627, 5.941], [5.027, -0.005, 6.36], [5.03, 4.358, 6.358], [-0.005, 4.356, 6.426], [2.523, 4.354, 6.428], [-1.264, 6.533, 6.433], [3.772, 2.17, 6.429], [-0.009, -0.005, 6.437], [6.299, 2.177, 6.437], [1.254, 2.176, 6.459], [5.031, -0.004, 7.857], [-2.525, 4.355, 7.854], [-0.015, 4.349, 8.052], [3.766, 2.182, 8.055], [2.514, 4.346, 8.046], [-1.279, 6.54, 8.062], [3.778, 6.528, 8.058], [-1.271, 2.188, 8.067], [1.252, 2.179, 8.083], [1.25, 5.126, 8.433], [5.022, 2.942, 8.433], [-1.298, 5.066, 8.42], [3.799, 5.058, 8.426], [3.81, 0.694, 8.442], [6.252, 0.698, 8.446], [2.511, 2.902, 8.534], [1.245, 0.727, 8.551], [-0.008, 2.903, 8.558], [1.286, 6.519, 10.275], [-2.558, 4.394, 10.29], [2.659, 2.935, 10.771], [-0.111, 3.004, 10.831], [1.238, 0.587, 10.862], [4.865, 1.938, 12.278], [1.669, 4.876, 12.628], [2.203, 2.068, 13.322], [-1.45, 5.778, 13.046], [-0.463, 3.132, 13.613], [-4.047, 6.815, 13.473], [4.142, 4.043, 14.267], [4.266, 0.615, 14.804], [1.586, 4.195, 15.42], [1.337, 1.017, 15.791], [-1.123, 5.018, 15.929], [-1.305, 2.1, 16.246], [-3.891, 5.464, 16.947], [3.493, 2.398, 16.966], [0.918, 6.141, 17.668]]}, "structure_relaxed_in_r2scan": {"lattice_angstrom": [[7.553, 0.0, 0.0], [-3.777, 6.541, 0.0], [-1.585, 1.902, 33.335]], "species": ["Sb", "Ag", "Ag", "Ag", "Ag", "Ag", "Ag", "Sb", "Sb", "C", "C", "C", "C", "C", "C", "C", "C", "C", "C", "C", "C", "C", "C", "C", "C", "C", "C", "C", "C", "C", "C", "C", "C", "C", "C", "C", "C", "C", "C", "C", "C", "C", "C", "C", "C", "C", "C", "C", "C", "C", "C", "C", "C", "C", "C", "C", "C", "C", "C", "C", "C", "C", "C", "C", "C", "C", "C", "C", "C", "C", "C", "C", "C", "C", "C", "C", "C", "C", "C", "C", "C", "C", "C", "C", "C", "C", "C", "C", "C", "C", "C", "C", "C", "C", "C", "C", "C", "C", "C", "C", "C", "C", "C", "C", "C", "C", "C", "C", "C", "C", "C", "C", "C", "C", "C", "C", "C", "C", "C", "C", "C", "C", "C", "C", "C", "C", "C", "C", "C", "C", "C", "C", "C", "C", "C", "C", "C", "C", "C", "C", "C", "C", "C", "C", "C", "C", "C", "C", "C", "C", "C", "C", "C", "C", "C", "C", "C", "C", "C", "C", "C", "C", "C", "C", "C", "C", "C", "C", "C", "C", "C", "C", "C", "C", "C", "C", "C", "C", "C", "C", "C", "C", "C", "C", "C", "C", "C", "C", "C", "Sb", "Sb", "Ag", "Ag", "Ag", "Ag", "Ag", "Ag", "Ag", "Sb", "Ag", "Ag", "Sb", "Ag", "Ag", "Ag", "Ag", "Sb", "Ag", "Ag"], "cartesian_positions_angstrom": [[2.613, 0.989, -15.236], [-0.061, 4.753, -14.872], [-0.574, 1.773, -14.945], [-3.277, 5.72, -14.466], [3.985, 2.268, -12.914], [2.263, 4.487, -12.894], [1.314, 1.9, -12.838], [6.302, 0.776, -12.332], [-1.237, 5.06, -12.302], [2.514, 4.358, -10.575], [3.784, 2.186, -10.575], [1.259, 2.175, -10.581], [-2.48, 4.38, -10.487], [-1.257, 6.494, -10.5], [7.52, 0.024, -10.485], [5.068, 0.02, -10.47], [-0.036, 4.377, -10.483], [6.3, 2.138, -10.481], [2.518, 2.906, -10.124], [3.767, 5.094, -10.129], [1.266, 5.094, -10.107], [3.785, 0.729, -10.12], [5.043, 2.9, -10.109], [1.254, 0.725, -10.103], [0.001, 2.896, -10.103], [6.294, 0.724, -9.899], [-1.259, 5.086, -9.898], [2.518, 2.906, -8.514], [1.253, 5.087, -8.486], [3.777, 0.732, -8.488], [3.776, 5.089, -8.489], [5.033, 2.908, -8.486], [1.256, 0.726, -8.49], [0.001, 2.909, -8.489], [-1.259, 5.086, -8.414], [6.295, 0.725, -8.411], [3.771, 3.635, -7.996], [2.515, 1.455, -7.994], [1.262, 3.633, -7.99], [0.002, 5.821, -7.962], [2.514, 5.804, -7.965], [0.006, 1.46, -7.958], [5.03, 1.458, -7.961], [-1.261, 3.627, -7.959], [-2.522, 5.818, -7.965], [2.517, 1.458, -6.433], [3.774, 3.634, -6.433], [1.259, 3.633, -6.43], [0.007, 5.82, -6.42], [-1.26, 3.624, -6.418], [0.007, 1.46, -6.417], [5.027, 1.46, -6.417], [2.516, 5.805, -6.421], [-2.527, 5.819, -6.422], [1.261, 2.183, -5.91], [3.772, 2.184, -5.911], [2.516, 4.358, -5.914], [2.517, 0.003, -5.913], [5.037, 0.003, -5.907], [5.032, 4.36, -5.915], [-0.0, 4.36, -5.914], [-1.26, 2.178, -5.904], [7.548, 0.002, -5.91], [1.26, 2.181, -4.365], [3.776, 2.182, -4.366], [2.518, 4.361, -4.37], [2.516, 0.001, -4.367], [5.037, 0.001, -4.365], [-1.261, 2.18, -4.363], [-2.521, 4.361, -4.37], [7.553, -0.001, -4.369], [0.001, 4.361, -4.368], [5.034, 2.91, -3.854], [3.776, 5.088, -3.855], [6.296, 0.726, -3.854], [-0.001, 2.907, -3.855], [-1.261, 5.087, -3.858], [1.257, 0.727, -3.855], [2.518, 2.909, -3.855], [1.26, 5.087, -3.855], [3.776, 0.727, -3.856], [5.036, 2.907, -2.313], [3.777, 5.088, -2.313], [6.294, 0.727, -2.313], [0.0, 2.907, -2.313], [-1.259, 5.088, -2.313], [1.259, 0.727, -2.313], [2.518, 2.907, -2.313], [1.259, 5.088, -2.313], [3.777, 0.727, -2.313], [-1.259, 3.634, -1.799], [-2.518, 5.814, -1.799], [0.0, 1.454, -1.799], [1.259, 3.634, -1.799], [0.0, 5.814, -1.799], [2.518, 1.454, -1.799], [3.777, 3.634, -1.799], [2.518, 5.814, -1.799], [5.036, 1.454, -1.799], [-1.259, 3.634, -0.257], [-2.518, 5.814, -0.257], [0.0, 1.454, -0.257], [1.259, 3.634, -0.257], [0.0, 5.814, -0.257], [2.518, 1.454, -0.257], [3.777, 3.634, -0.257], [2.518, 5.814, -0.257], [5.036, 1.454, -0.257], [0.0, 4.361, 0.257], [-1.259, 6.541, 0.257], [1.259, 2.18, 0.257], [2.518, 4.361, 0.257], [1.259, 6.541, 0.257], [3.777, 2.18, 0.257], [5.036, 4.361, 0.257], [0.0, 0.0, 0.257], [-1.259, 2.18, 0.257], [0.0, 4.361, 1.799], [-1.259, 6.541, 1.799], [1.259, 2.18, 1.799], [2.518, 4.361, 1.799], [1.259, 6.541, 1.799], [3.777, 2.18, 1.799], [5.036, 4.361, 1.799], [0.0, 0.0, 1.799], [-1.259, 2.18, 1.799], [1.259, 5.088, 2.313], [3.777, 0.727, 2.313], [2.518, 2.907, 2.313], [3.777, 5.088, 2.313], [6.294, 0.727, 2.313], [5.036, 2.907, 2.313], [-1.259, 5.088, 2.313], [1.259, 0.727, 2.313], [0.0, 2.907, 2.313], [1.258, 5.085, 3.857], [3.772, 0.727, 3.859], [2.513, 2.906, 3.857], [3.775, 5.087, 3.852], [6.297, 0.729, 3.859], [5.036, 2.909, 3.853], [-1.261, 5.087, 3.852], [1.259, 0.727, 3.857], [0.002, 2.908, 3.857], [3.768, 3.63, 4.361], [-1.252, 3.632, 4.366], [5.034, 1.462, 4.364], [-0.007, 5.81, 4.361], [2.522, 5.811, 4.363], [-2.519, 5.82, 4.362], [0.004, 1.455, 4.375], [2.514, 1.455, 4.376], [1.258, 3.634, 4.378], [3.77, 3.63, 5.905], [5.034, 1.461, 5.908], [-1.253, 3.629, 5.908], [-0.006, 5.811, 5.901], [2.521, 5.812, 5.903], [-2.52, 5.821, 5.904], [2.513, 1.452, 5.941], [0.001, 1.454, 5.936], [1.257, 3.634, 5.937], [5.033, 0.001, 6.361], [5.035, 4.36, 6.357], [-0.002, 4.362, 6.435], [2.517, 4.361, 6.43], [-1.26, 6.538, 6.431], [3.773, 2.18, 6.433], [-0.001, -0.001, 6.432], [6.296, 2.18, 6.438], [1.258, 2.182, 6.454], [5.035, -0.001, 7.847], [-2.515, 4.356, 7.846], [-0.005, 4.351, 8.049], [3.781, 2.183, 8.076], [2.517, 4.36, 8.046], [-1.27, 6.535, 8.057], [3.782, 6.532, 8.05], [-1.267, 2.187, 8.063], [1.26, 2.178, 8.066], [1.252, 5.131, 8.436], [5.034, 2.946, 8.427], [-1.288, 5.065, 8.422], [3.809, 5.063, 8.416], [3.811, 0.694, 8.44], [6.258, 0.699, 8.445], [2.516, 2.909, 8.497], [1.255, 0.728, 8.517], [-0.0, 2.902, 8.535], [1.298, 6.497, 10.269], [-2.498, 4.437, 10.289], [2.587, 3.062, 10.764], [-0.157, 2.976, 10.814], [1.224, 0.621, 10.847], [4.79, 2.106, 12.229], [1.595, 4.87, 12.747], [2.177, 2.085, 13.345], [-1.596, 5.805, 13.114], [-0.585, 3.199, 13.62], [-4.148, 6.918, 13.371], [3.981, 4.136, 14.231], [4.348, 0.433, 14.576], [1.513, 3.928, 15.542], [1.3, 0.81, 15.703], [-1.204, 4.883, 15.995], [-1.226, 1.986, 16.186], [-3.97, 5.324, 17.1], [3.597, 2.098, 16.865], [0.846, 5.95, 17.623]]}}, {"contact_face": "(111)", "contact_strains_percent": [5.1, -6.9], "area_angstrom2": 49.4, "formula": "C162Ag20Sb8", "electron_barrier_eV": 4.29, "hole_barrier_eV": 1.01, "interface_energy_J_per_m2": 3.99, "k_mesh": [4, 4, 1], "largest_force_eV_per_angstrom": 0.245, "relaxation_settled": true, "thickest_mixed_layer_angstrom": 0.0, "contact_atoms": 28, "contact_atoms_over_3.6_angstrom_from_the_semiconductors": 18, "structure_from_the_learned_potential": {"lattice_angstrom": [[7.553, 0.0, 0.0], [-3.777, 6.541, 0.0], [-0.468, -0.716, 30.984]], "species": ["Sb", "Ag", "Ag", "Ag", "Ag", "Ag", "Ag", "Sb", "Sb", "C", "C", "C", "C", "C", "C", "C", "C", "C", "C", "C", "C", "C", "C", "C", "C", "C", "C", "C", "C", "C", "C", "C", "C", "C", "C", "C", "C", "C", "C", "C", "C", "C", "C", "C", "C", "C", "C", "C", "C", "C", "C", "C", "C", "C", "C", "C", "C", "C", "C", "C", "C", "C", "C", "C", "C", "C", "C", "C", "C", "C", "C", "C", "C", "C", "C", "C", "C", "C", "C", "C", "C", "C", "C", "C", "C", "C", "C", "C", "C", "C", "C", "C", "C", "C", "C", "C", "C", "C", "C", "C", "C", "C", "C", "C", "C", "C", "C", "C", "C", "C", "C", "C", "C", "C", "C", "C", "C", "C", "C", "C", "C", "C", "C", "C", "C", "C", "C", "C", "C", "C", "C", "C", "C", "C", "C", "C", "C", "C", "C", "C", "C", "C", "C", "C", "C", "C", "C", "C", "C", "C", "C", "C", "C", "C", "C", "C", "C", "C", "C", "C", "C", "C", "C", "C", "C", "C", "C", "C", "C", "C", "C", "Sb", "Sb", "Ag", "Ag", "Ag", "Ag", "Ag", "Ag", "Sb", "Ag", "Ag", "Sb", "Ag", "Ag", "Ag", "Ag", "Sb", "Ag", "Ag"], "cartesian_positions_angstrom": [[4.029, 0.838, -13.474], [6.977, 0.377, -13.016], [-1.908, 5.344, -12.916], [0.825, 4.729, -12.384], [1.075, 0.698, -10.818], [2.407, 3.042, -10.798], [3.838, 0.651, -10.764], [-1.236, 3.688, -10.289], [2.54, 5.792, -10.275], [1.263, 0.741, -8.535], [3.776, 0.738, -8.541], [2.523, 2.915, -8.524], [-0.035, 2.946, -8.437], [5.074, 2.94, -8.439], [-1.257, 5.054, -8.436], [3.749, 5.116, -8.428], [1.293, 5.122, -8.42], [6.293, 0.7, -8.42], [2.519, 1.463, -8.072], [0.003, 1.459, -8.058], [1.27, 3.653, -8.054], [-2.525, 5.836, -8.05], [3.77, 3.649, -8.052], [5.034, 1.455, -8.049], [0.012, 5.833, -8.043], [-1.257, 3.642, -7.852], [2.52, 5.824, -7.847], [2.522, 1.458, -6.456], [0.006, 5.818, -6.428], [-2.518, 5.821, -6.426], [0.0, 1.458, -6.424], [5.039, 1.464, -6.426], [3.778, 3.643, -6.429], [1.264, 3.636, -6.422], [-1.259, 3.639, -6.355], [2.522, 5.82, -6.352], [1.266, 2.181, -5.932], [-1.254, 6.548, -5.931], [3.778, 2.188, -5.932], [2.522, 4.36, -5.9], [0.009, 0.01, -5.892], [5.034, 4.37, -5.9], [5.033, 0.016, -5.903], [0.005, 4.366, -5.904], [6.295, 2.183, -5.899], [3.777, 2.179, -4.372], [1.268, 2.185, -4.373], [2.516, 0.01, -4.374], [2.518, 4.36, -4.358], [0.007, 0.004, -4.354], [5.037, 0.012, -4.359], [6.292, 2.178, -4.355], [5.034, 4.373, -4.361], [0.01, 4.365, -4.361], [5.032, 2.914, -3.851], [3.776, 5.09, -3.848], [6.302, 0.731, -3.844], [0.006, 2.906, -3.854], [-1.253, 5.096, -3.852], [1.258, 0.734, -3.853], [2.524, 2.911, -3.856], [1.261, 5.096, -3.851], [3.778, 0.728, -3.851], [5.036, 2.907, -2.313], [3.777, 5.088, -2.313], [6.294, 0.727, -2.313], [0.0, 2.907, -2.313], [-1.259, 5.088, -2.313], [1.259, 0.727, -2.313], [2.518, 2.907, -2.313], [1.259, 5.088, -2.313], [3.777, 0.727, -2.313], [-1.259, 3.634, -1.799], [-2.518, 5.814, -1.799], [0.0, 1.454, -1.799], [1.259, 3.634, -1.799], [0.0, 5.814, -1.799], [2.518, 1.454, -1.799], [3.777, 3.634, -1.799], [2.518, 5.814, -1.799], [5.036, 1.454, -1.799], [-1.259, 3.634, -0.257], [-2.518, 5.814, -0.257], [0.0, 1.454, -0.257], [1.259, 3.634, -0.257], [0.0, 5.814, -0.257], [2.518, 1.454, -0.257], [3.777, 3.634, -0.257], [2.518, 5.814, -0.257], [5.036, 1.454, -0.257], [0.0, 4.361, 0.257], [-1.259, 6.541, 0.257], [1.259, 2.18, 0.257], [2.518, 4.361, 0.257], [1.259, 6.541, 0.257], [3.777, 2.18, 0.257], [5.036, 4.361, 0.257], [0.0, 0.0, 0.257], [-1.259, 2.18, 0.257], [0.0, 4.361, 1.799], [-1.259, 6.541, 1.799], [1.259, 2.18, 1.799], [2.518, 4.361, 1.799], [1.259, 6.541, 1.799], [3.777, 2.18, 1.799], [5.036, 4.361, 1.799], [0.0, 0.0, 1.799], [-1.259, 2.18, 1.799], [1.259, 5.088, 2.313], [3.777, 0.727, 2.313], [2.518, 2.907, 2.313], [3.777, 5.088, 2.313], [6.294, 0.727, 2.313], [5.036, 2.907, 2.313], [-1.259, 5.088, 2.313], [1.259, 0.727, 2.313], [0.0, 2.907, 2.313], [1.26, 5.08, 3.85], [3.777, 0.725, 3.861], [2.515, 2.911, 3.854], [3.774, 5.086, 3.844], [6.296, 0.727, 3.842], [5.04, 2.906, 3.854], [-1.253, 5.083, 3.85], [1.259, 0.727, 3.848], [0.0, 2.911, 3.856], [2.508, 1.454, 4.363], [3.778, 3.638, 4.362], [2.508, 5.812, 4.357], [-2.507, 5.809, 4.352], [0.0, 1.461, 4.355], [5.046, 1.449, 4.364], [0.003, 5.806, 4.368], [1.257, 3.632, 4.373], [-1.257, 3.636, 4.37], [2.515, 1.447, 5.902], [-2.508, 5.809, 5.9], [3.78, 3.639, 5.9], [-0.003, 1.46, 5.898], [2.514, 5.81, 5.893], [5.043, 1.448, 5.899], [-1.257, 3.635, 5.935], [1.254, 3.639, 5.934], [0.001, 5.809, 5.933], [-0.0, -0.003, 6.347], [3.78, 2.178, 6.353], [6.292, 2.179, 6.423], [-2.522, 4.359, 6.427], [2.523, 4.362, 6.426], [5.04, -0.003, 6.428], [1.261, 2.181, 6.422], [2.522, 0.001, 6.427], [0.0, 4.36, 6.459], [0.002, -0.001, 7.834], [3.783, 2.179, 7.849], [5.041, 4.363, 8.041], [1.269, 6.528, 8.054], [-1.249, 2.173, 8.046], [2.519, 4.362, 8.055], [-1.261, 6.531, 8.045], [1.255, 2.172, 8.057], [0.007, 4.357, 8.083], [6.327, 0.707, 8.418], [1.231, 0.701, 8.418], [3.783, 5.12, 8.414], [5.004, 2.881, 8.421], [2.566, 2.877, 8.434], [3.784, 0.771, 8.434], [-1.257, 5.078, 8.538], [-0.001, 2.901, 8.532], [1.266, 5.081, 8.551], [3.752, 6.55, 10.226], [3.804, 2.156, 10.261], [-1.347, 5.162, 10.756], [1.431, 5.108, 10.899], [0.027, 2.741, 10.872], [2.012, 1.234, 12.282], [5.165, 1.114, 12.633], [3.69, 5.694, 12.849], [-0.461, 5.418, 13.295], [1.924, 3.706, 13.538], [4.918, 3.546, 14.165], [-0.172, 1.815, 14.252], [3.256, 1.354, 14.864], [1.931, 6.05, 15.215], [-2.745, 6.071, 15.547], [-0.271, 4.22, 15.906], [2.989, 3.643, 16.556], [5.664, 2.082, 16.767], [1.033, 1.535, 17.611]]}, "structure_relaxed_in_r2scan": {"lattice_angstrom": [[7.553, 0.0, 0.0], [-3.777, 6.541, 0.0], [-0.538, -0.307, 31.021]], "species": ["Sb", "Ag", "Ag", "Ag", "Ag", "Ag", "Ag", "Sb", "Sb", "C", "C", "C", "C", "C", "C", "C", "C", "C", "C", "C", "C", "C", "C", "C", "C", "C", "C", "C", "C", "C", "C", "C", "C", "C", "C", "C", "C", "C", "C", "C", "C", "C", "C", "C", "C", "C", "C", "C", "C", "C", "C", "C", "C", "C", "C", "C", "C", "C", "C", "C", "C", "C", "C", "C", "C", "C", "C", "C", "C", "C", "C", "C", "C", "C", "C", "C", "C", "C", "C", "C", "C", "C", "C", "C", "C", "C", "C", "C", "C", "C", "C", "C", "C", "C", "C", "C", "C", "C", "C", "C", "C", "C", "C", "C", "C", "C", "C", "C", "C", "C", "C", "C", "C", "C", "C", "C", "C", "C", "C", "C", "C", "C", "C", "C", "C", "C", "C", "C", "C", "C", "C", "C", "C", "C", "C", "C", "C", "C", "C", "C", "C", "C", "C", "C", "C", "C", "C", "C", "C", "C", "C", "C", "C", "C", "C", "C", "C", "C", "C", "C", "C", "C", "C", "C", "C", "C", "C", "C", "C", "C", "C", "Sb", "Sb", "Ag", "Ag", "Ag", "Ag", "Ag", "Ag", "Sb", "Ag", "Ag", "Sb", "Ag", "Ag", "Ag", "Ag", "Sb", "Ag", "Ag"], "cartesian_positions_angstrom": [[3.749, 0.579, -13.486], [6.937, 0.058, -12.995], [-1.942, 5.044, -12.885], [0.775, 4.585, -12.307], [1.121, 0.689, -10.836], [2.59, 3.023, -10.832], [3.872, 0.626, -10.755], [-1.304, 3.692, -10.276], [2.555, 5.808, -10.28], [1.26, 0.726, -8.525], [3.778, 0.726, -8.528], [2.521, 2.905, -8.51], [-0.039, 2.932, -8.447], [5.065, 2.929, -8.429], [-1.259, 5.045, -8.451], [3.743, 5.111, -8.421], [1.294, 5.108, -8.422], [6.293, 0.692, -8.422], [2.517, 1.451, -8.069], [-0.002, 1.448, -8.066], [1.264, 3.64, -8.065], [-2.523, 5.819, -8.052], [3.768, 3.642, -8.055], [5.035, 1.446, -8.057], [0.01, 5.817, -8.049], [-1.263, 3.634, -7.854], [2.516, 5.819, -7.844], [2.516, 1.458, -6.458], [-0.001, 5.816, -6.436], [-2.518, 5.815, -6.44], [0.002, 1.455, -6.434], [5.04, 1.449, -6.434], [3.775, 3.629, -6.43], [1.264, 3.637, -6.431], [-1.256, 3.635, -6.364], [2.518, 5.817, -6.357], [1.261, 2.183, -5.938], [-1.262, 6.547, -5.942], [3.777, 2.174, -5.94], [2.522, 4.358, -5.902], [0.007, 0.003, -5.906], [5.029, 4.365, -5.909], [5.028, -0.0, -5.902], [0.009, 4.365, -5.907], [6.298, 2.177, -5.906], [3.777, 2.181, -4.379], [1.257, 2.179, -4.375], [2.517, -0.0, -4.38], [2.522, 4.351, -4.361], [0.009, 0.006, -4.362], [5.027, 0.004, -4.362], [6.296, 2.174, -4.366], [5.029, 4.363, -4.367], [0.004, 4.365, -4.368], [5.035, 2.907, -3.86], [3.778, 5.089, -3.851], [6.294, 0.728, -3.852], [0.001, 2.908, -3.854], [-1.261, 5.09, -3.858], [1.264, 0.729, -3.856], [2.517, 2.903, -3.856], [1.26, 5.086, -3.85], [3.772, 0.731, -3.86], [5.036, 2.907, -2.313], [3.777, 5.088, -2.313], [6.294, 0.727, -2.313], [0.0, 2.907, -2.313], [-1.259, 5.088, -2.313], [1.259, 0.727, -2.313], [2.518, 2.907, -2.313], [1.259, 5.088, -2.313], [3.777, 0.727, -2.313], [-1.259, 3.634, -1.799], [-2.518, 5.814, -1.799], [0.0, 1.454, -1.799], [1.259, 3.634, -1.799], [0.0, 5.814, -1.799], [2.518, 1.454, -1.799], [3.777, 3.634, -1.799], [2.518, 5.814, -1.799], [5.036, 1.454, -1.799], [-1.259, 3.634, -0.257], [-2.518, 5.814, -0.257], [0.0, 1.454, -0.257], [1.259, 3.634, -0.257], [0.0, 5.814, -0.257], [2.518, 1.454, -0.257], [3.777, 3.634, -0.257], [2.518, 5.814, -0.257], [5.036, 1.454, -0.257], [0.0, 4.361, 0.257], [-1.259, 6.541, 0.257], [1.259, 2.18, 0.257], [2.518, 4.361, 0.257], [1.259, 6.541, 0.257], [3.777, 2.18, 0.257], [5.036, 4.361, 0.257], [0.0, 0.0, 0.257], [-1.259, 2.18, 0.257], [0.0, 4.361, 1.799], [-1.259, 6.541, 1.799], [1.259, 2.18, 1.799], [2.518, 4.361, 1.799], [1.259, 6.541, 1.799], [3.777, 2.18, 1.799], [5.036, 4.361, 1.799], [0.0, 0.0, 1.799], [-1.259, 2.18, 1.799], [1.259, 5.088, 2.313], [3.777, 0.727, 2.313], [2.518, 2.907, 2.313], [3.777, 5.088, 2.313], [6.294, 0.727, 2.313], [5.036, 2.907, 2.313], [-1.259, 5.088, 2.313], [1.259, 0.727, 2.313], [0.0, 2.907, 2.313], [1.252, 5.085, 3.856], [3.78, 0.727, 3.858], [2.519, 2.906, 3.854], [3.776, 5.089, 3.853], [6.298, 0.726, 3.854], [5.034, 2.908, 3.858], [-1.251, 5.083, 3.857], [1.255, 0.726, 3.852], [0.002, 2.912, 3.859], [2.511, 1.45, 4.366], [3.775, 3.641, 4.365], [2.507, 5.808, 4.361], [-2.507, 5.808, 4.364], [-0.001, 1.464, 4.365], [5.044, 1.45, 4.366], [0.001, 5.816, 4.381], [1.262, 3.633, 4.376], [-1.26, 3.632, 4.378], [2.513, 1.448, 5.907], [-2.511, 5.812, 5.904], [3.778, 3.639, 5.905], [0.003, 1.463, 5.905], [2.508, 5.813, 5.904], [5.041, 1.452, 5.908], [-1.254, 3.633, 5.94], [1.256, 3.637, 5.938], [0.002, 5.809, 5.941], [-0.001, 0.002, 6.353], [3.775, 2.18, 6.361], [6.298, 2.179, 6.432], [-2.515, 4.362, 6.435], [2.518, 4.36, 6.434], [5.033, 0.002, 6.437], [1.259, 2.184, 6.436], [2.52, -0.004, 6.438], [0.001, 4.358, 6.464], [0.002, 0.002, 7.84], [3.776, 2.181, 7.847], [5.036, 4.373, 8.046], [1.266, 6.542, 8.06], [-1.251, 2.174, 8.066], [2.518, 4.373, 8.055], [-1.268, 6.542, 8.052], [1.248, 2.175, 8.067], [0.003, 4.364, 8.084], [6.327, 0.707, 8.408], [1.225, 0.706, 8.42], [3.779, 5.124, 8.417], [5.001, 2.894, 8.432], [2.552, 2.892, 8.433], [3.775, 0.774, 8.46], [-1.261, 5.09, 8.529], [-0.002, 2.911, 8.533], [1.264, 5.092, 8.54], [3.795, 6.454, 10.261], [3.781, 2.202, 10.246], [-1.34, 5.179, 10.789], [1.378, 5.157, 10.876], [-0.05, 2.719, 10.888], [1.978, 1.197, 12.402], [4.954, 1.364, 12.639], [3.578, 5.819, 12.994], [-0.146, 5.442, 13.285], [2.052, 3.644, 13.824], [4.887, 3.712, 14.381], [-0.296, 1.958, 14.086], [3.294, 1.339, 14.949], [1.876, 6.17, 15.295], [-2.894, 6.28, 15.703], [-0.279, 4.256, 15.958], [2.915, 3.654, 16.728], [5.602, 2.179, 16.904], [0.775, 1.785, 17.69]]}}], "run_times": ["structure search with the learned potential PET-MAD, 2 runs (190 to 209 atoms): 923 to 1,115 s each on 16 vCPUs (AMD EPYC).", "r²SCAN relaxation in our DFT code, 2 runs (190 to 209 atoms): 314 to 526 s each on 16 vCPUs (Intel Xeon).", "r²SCAN single point in our DFT code (209 atoms): 1,128 s on 16 vCPUs (Intel Xeon).", "r²SCAN single point in our DFT code (190 atoms): 132 s on 16 vCPUs (Intel Xeon)."]}